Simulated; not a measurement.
{"formula": "Cu2ZnGeSe4", "space_group": "I-4", "property": "relaxed structure and ground state", "method": {"name": "r²SCANh", "program": "dft", "in_general": "The crystal is relaxed with density functional theory in a plane-wave PAW code, using r²SCANh, a hybrid of r²SCAN with a tenth of exact exchange, with spin. DFT starts from a learned potential's guess (PET-MAD or PET-OMat) where that lies near the starting structure, and from the starting structure too where the guess goes far. A few collinear magnetic orders are tried wherever a moment survives, and the relaxation keeps the starting symmetry unless such an order lowers it. All this is at 0 K, for perfectly ordered crystals, without zero-point energy, spin–orbit coupling, a Hubbard U or long-range dispersion forces. Here r²SCAN relaxes each crystal first and searches its magnetic orders. r²SCANh then relaxes it again on a coarser k-mesh, and its energy is corrected to the usual mesh by the change that r²SCAN shows between the two. That leaves an error of about 2 meV per atom in an insulator, and up to 20 in a metal. Where both functionals give a crystal no moments and a gap of over 0.15 eV, and r²SCAN shows that the coarser mesh displaces its structure, that is corrected in the same way."}, "values": {"volume_Å3_per_atom": 21.73, "density_g_per_cm3": 5.55, "formation_energy_eV_per_atom": -0.49, "band_gap_eV": 1.02, "least_direct_gap_eV": 1.02, "magnetic_order": "none"}, "structure": {"cell": {"a": 5.598, "c": 11.093}, "sites": [["Cu", "2a", 0, 0, 0], ["Cu", "2c", 0, 0.5, 0.25], ["Zn", "2b", 0, 0, 0.5], ["Ge", "2d", 0, 0.5, 0.75], ["Se", "8g", 0.2494, 0.2435, 0.1262]], "relaxed_in": "r²SCANh", "starting_structure": "a calculated one from the Open Quantum Materials Database", "before_relaxation": {"space_group": "I-4", "cell": {"a": 5.679, "c": 11.235}, "sites": [["Cu", "2a", 0, 0, 0], ["Cu", "2c", 0, 0.5, 0.25], ["Zn", "2b", 0, 0, 0.5], ["Ge", "2d", 0, 0.5, 0.75], ["Se", "8g", 0.2434, 0.2463, 0.1252]]}}, "notes_on_the_results": {"notes": ["Relaxed Cu₂ZnGeSe₄: space group I-4, 8 atoms in the primitive cell, 21.73 Å³ per atom, 5.55 g/cm³", "Neighbours: Cu1 has 4 Se at 2.40 Å [CuSe₄ tetrahedron]. Cu2 has 4 Se at 2.43 Å [CuSe₄ tetrahedron]. Zn has 4 Se at 2.45 Å [ZnSe₄ tetrahedron]. Ge has 4 Se at 2.39 Å [GeSe₄ tetrahedron]. Se has 1 Ge at 2.39 Å, 2 Cu at 2.40 and 2.43 Å and 1 Zn at 2.45 Å. The shortest Cu–Cu distance is 3.94 Å, Cu–Zn 3.94 Å, Cu–Ge 3.94 Å and Zn–Ge 3.94 Å.", "Formation energy: −0.490 eV per atom, from fcc Cu (space group Fm-3m), hcp Zn (space group P6_3/mmc), Ge (space group Fd-3m) and trigonal Se (space group P3_121).", "Magnetism: no moments. No lower state with moments came from a search in r²SCAN, or from a start with high spins in r²SCANh.", "r²SCAN had relaxed the crystal to 21.77 Å³ per atom.", "Band gap (r²SCANh): 1.02 eV, direct, at Γ. On this structure r²SCAN's gap is 0.40 eV, and direct."]}, "run_times": {"this_calculation": ["The learned potential PET-MAD, first guess at the structure, which DFT may not use (8 atoms): 13 s on 4 vCPUs (AMD EPYC).", "r²SCAN single point, 7 runs (8 atoms): from 6 s (4×4×4 k-mesh) to 19 s (256 k-points) on 4 vCPUs (AMD EPYC), summing to 78 s.", "r²SCAN relaxation (8 atoms, 5×5×5 k-mesh, 5 steps): 16 s on 4 vCPUs (AMD EPYC).", "r²SCANh single point, 3 runs (8 atoms): from 16 s (5×5×5 k-mesh) to 53 s (4×4×4 k-mesh, spin-polarised) on 16 vCPUs (AMD EPYC), summing to 94 s.", "r²SCANh single point, 2 runs (8 atoms, 4×4×4 k-mesh): 33 s and 87 s (spin-polarised) on 16 vCPUs (AMD EPYC).", "PBEsol+U single point (8 atoms, 16 k-points, spin-polarised): 6 s on 4 vCPUs (AMD EPYC).", "r²SCANh relaxation (8 atoms, 4×4×4 k-mesh, 3 steps): 29 s on 16 vCPUs (AMD EPYC).", "r²SCAN single point with band energies, 2 runs (8 atoms, 128 k-points): 8 s (bands at 3 k-points) and 19 s (bands at 126 k-points) on 4 vCPUs (AMD EPYC).", "r²SCANh single point with band energies (8 atoms, 5×5×5 k-mesh, bands at 1 k-point): 35 s on 16 vCPUs (AMD EPYC).", "Together these used 83 vCPU-minutes."]}}